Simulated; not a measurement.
{"formula": "Fr2RbAsCl6", "space_group": "Fm-3m", "property": "refractive index and optical absorption", "method": {"name": "r²SCAN+rVV10 by independent particles, moved to HSE06's gap, without excitons, local fields, phonons or spin–orbit coupling", "program": "dft", "known_error": "In our tests on 54 crystals with direct gaps over 1.2 eV, it missed the refractive index measured below the gap by 3% on average, while Abbe numbers were about a quarter too high, and absorption near the edge was often only half the measured."}, "notes": ["The onsets rest on HSE06's gap, which is too narrow in such halides, and leave out excitons, which lower a real edge and so take back part of that error. In our tests on five, that gap lay from 1.5 eV under the measured edge of absorption to 0.3 above it.", "The remaining notes are on the crystal's structure and ground state.", "Nearly all the compounds of Fr from which the hull is built are copies of like elements' compounds, so a missing competing phase is likelier than usual.", "The gap of a halide in r²SCAN+rVV10 is typically 25 to 35% too narrow, by our tests."], "values": {"refractive_index_at_long_wavelengths": 1.83, "electronic_permittivity": 3.36, "refractive_index_at_589_nm": 1.89, "abbe_number": 21, "onset_of_direct_absorption_at_1_per_μm_eV": 4.29, "onset_above_band_gap_eV": 0.0, "onset_of_direct_absorption_at_10_per_μm_eV": 4.44, "direct_absorption_at_589_nm_per_μm": 0, "efficiency_of_an_ideal_solar_cell_0.5_μm_thick_by_direct_absorption_percent": 0.0}, "structure": {"cell": {"a": 11.063}, "sites": [["Fr", "8c", 0.25, 0.25, 0.25], ["Rb", "4a", 0, 0, 0], ["As", "4b", 0.5, 0.5, 0.5], ["Cl", "24e", 0.2751, 0, 0]], "relaxed_in": "r²SCAN+rVV10", "starting_structure": "a guess, made by putting other elements into another crystal's structure, with its cell estimated from like compounds, by learned potentials and a fit to DFT's volumes"}, "ground_state": {"method": "r²SCAN+rVV10", "program": "dft", "energy_above_hull_meV_per_atom": 39, "magnetic_order": "none"}, "notes_on_the_results": {"notes": ["Every transition is moved up by 0.62 eV, which makes the least direct gap 4.29 eV, as in HSE06. That is also its band gap.", "The transition across r²SCAN+rVV10's least direct gap, at L, is allowed: its Kane energy 2|p|²/m is 1.92 eV, as a mean over polarisations.", "Up to 11 eV, the mean ε₂, smoothed by 0.1 eV, has peaks of 5.2 at 4.9 eV, 7.0 at 6.8 eV and 3.7 at 9.4 eV."]}, "run_times": {"this_property": ["HSE06 single point with band energies (10 atoms, 16 k-points, bands at 2 k-points): 14 s on 16 vCPUs (Intel Xeon).", "r²SCAN+rVV10 single point with independent-particle optics, 2 runs (10 atoms, 4×4×4 k-mesh): 29 s (1 k-point for the optics, 28 empty bands) and 4.0 min (59 empty bands, k·p interpolation between the k-points) on 4 vCPUs (Intel Xeon).", "Together these used 21 vCPU-minutes."]}}